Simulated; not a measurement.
{"formula": "Bi2SnS4", "space_group": "R-3m", "property": "band gap under pressure", "method": {"name": "r²SCAN+rVV10, from cells of slightly less and more volume with the shape and atoms relaxed, at 0 K", "program": "dft", "known_error": "In our tests of r²SCAN on nine mostly stiff crystals without moments, the gap's dE/d ln V was on average 1.0 eV from the measured one and its dE/dP 7 meV per GPa, though a soft crystal's error per GPa can be many times that."}, "notes": ["Its molecules, chains or layers are only weakly bound to one another, so the modulus, and any slope per GPa, is rough.", "The remaining notes are on the crystal's structure and ground state.", "The ground state's two gaps alone don't show whether spin–orbit coupling has inverted the bands.", "Without spin–orbit coupling, the gap in r²SCAN+rVV10 of a compound of Pb, Bi or Po can be far wider than the real one, as it is in PbTe and Bi₂Te₃.", "With spin–orbit coupling a gap in r²SCAN+rVV10 is usually too narrow, unless the bands are inverted, so it needn't be nearer the real one than the gap without."], "caution": "Some of these results are doubtful; see the notes after them.", "values": {"gap_slope_with_pressure_meV_per_GPa": -81.0, "gap_slope_with_log_volume_eV": 2.86, "least_direct_gap_slope_with_log_volume_eV": null, "hydrostatic_bulk_modulus_GPa": 35.3}, "structure": {"cell": {"a": 4.036, "c": 38.141}, "sites": [["Bi", "6c", 0, 0, 0.4269], ["Sn", "3a", 0, 0, 0], ["S", "6c", 0, 0, 0.1305], ["S", "6c", 0, 0, 0.2891]], "relaxed_in": "r²SCAN+rVV10", "starting_structure": "a calculated one, made by putting other elements into a structure from the Materials Project or the Crystallography Open Database and relaxing it with the learned potential PET-OMat"}, "ground_state": {"method": "r²SCAN+rVV10", "program": "dft", "energy_above_hull_meV_per_atom": 48, "band_gap_eV": 0.77, "band_gap_with_spin_orbit_eV": 0.28, "magnetic_order": "none"}, "notes_on_the_results": {"notes": ["With 2% less and more volume (steps of 0.02 in ln V), and the shape and atoms relaxed, the pressure changes by +0.80 and −0.61 GPa, which is a bulk modulus of 35.3 GPa. Each 1% of volume changes a by 0.16% and c by 0.68%.", "The r²SCAN+rVV10 gap changes by −65 meV when squeezed and by +49 meV when stretched, so dE/d ln V is 2.86 eV and dE/dP is −81.0 meV per GPa.", "The least direct gap changes by −94 meV when squeezed and by +84 meV when stretched. Those make no single slope. The squeezed side alone gives a dE/d ln V of 4.72 eV and the stretched side 4.20, and neither counts as a result.", "Spin–orbit coupling more than halves the gap in r²SCAN+rVV10, so these values, which leave it out, may be far off.", "The remaining notes are on the crystal's structure and ground state.", "Another structure of this formula, one built by analogy with a form of PbBi₂S₄, in space group Pnma, lies 27 meV per atom below the crystal."]}, "run_times": {"this_property": ["r²SCAN+rVV10 relaxation in a fixed cell, 5 runs (7 atoms, 256 k-points): from 5 s (1 step) to 14 s (4 steps) on 16 vCPUs, summing to 39 s.", "r²SCAN+rVV10 single point with band energies, 3 runs (7 atoms, 128 k-points, bands at 24 k-points): 7 to 8 s each on 4 vCPUs (AMD EPYC), summing to 22 s.", "Together these used 12 vCPU-minutes."]}}